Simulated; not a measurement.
{"formula": "Cs2SiSe2S", "space_group": "C2/m", "property": "band gap under pressure", "method": {"name": "r²SCAN+rVV10, from cells of slightly less and more volume with the shape and atoms relaxed, at 0 K", "program": "dft", "known_error": "In our tests of r²SCAN on nine mostly stiff crystals without moments, the gap's dE/d ln V was on average 1.0 eV from the measured one and its dE/dP 7 meV per GPa, though a soft crystal's error per GPa can be many times that."}, "notes": ["The remaining notes are on the crystal's structure and ground state.", "The gap in r²SCAN+rVV10 is typically 20 to 30% too narrow, by our tests."], "caution": "Some of these results are doubtful; see the notes after them.", "values": {"gap_slope_with_pressure_meV_per_GPa": 30.2, "gap_slope_with_log_volume_eV": -0.5, "least_direct_gap_slope_with_log_volume_eV": -1.04, "hydrostatic_bulk_modulus_GPa": 16.4}, "structure": {"cell": {"a": 14.061, "b": 7.294, "c": 10.165, "beta": 125.83}, "sites": [["Cs", "4i", 0.0785, 0, 0.35], ["Cs", "4i", 0.2911, 0, 0.1831], ["Si", "4i", 0.3915, 0, 0.8285], ["Se", "4i", 0.214, 0, 0.7749], ["Se", "4i", 0.3958, 0, 0.614], ["S", "4g", 0, 0.2781, 0]], "relaxed_in": "r²SCAN+rVV10", "starting_structure": "a calculated one, made by putting other elements into a structure from the Materials Project or the Crystallography Open Database and relaxing it with the learned potential PET-OMat"}, "ground_state": {"method": "r²SCAN+rVV10", "program": "dft", "energy_above_hull_meV_per_atom": 0, "band_gap_eV": 3.0, "magnetic_order": "none"}, "notes_on_the_results": {"notes": ["With 2% less and more volume (steps of 0.02 in ln V), and the shape and atoms relaxed, the pressure changes by +0.34 and −0.31 GPa, which is a bulk modulus of 16.4 GPa. Each 1% of volume changes a by 0.46%, b by 0.32% and c by 0.40%, and the angles too.", "The r²SCAN+rVV10 gap changes by +10 meV when squeezed and by −10 meV when stretched, so dE/d ln V is −0.50 eV and dE/dP is 30.2 meV per GPa.", "The least direct gap changes by +21 meV when squeezed and by −20 meV when stretched, so its dE/d ln V is −1.04 eV and its dE/dP is 63.1 meV per GPa.", "A slope of under 1 eV in the volume is within the method's error, so even its sign is unsure."]}, "run_times": {"this_property": ["r²SCAN+rVV10 relaxation in a fixed cell, 9 runs (12 atoms, 100 k-points): from 7 s (1 step) to 31 s (5 steps) on 16 vCPUs, summing to 2.2 min.", "r²SCAN+rVV10 single point with band energies, 3 runs (12 atoms): from 5 s to 10 s (both of those: 30 k-points, bands at 35 k-points) on 16 vCPUs, summing to 22 s.", "Together these used 42 vCPU-minutes."]}}